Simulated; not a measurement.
{"formula": "SrPbO3", "space_group": "Pnma", "property": "relaxed structure and ground state", "method": {"name": "revPBE+D3", "program": "dft", "in_general": "The crystal is relaxed with density functional theory in a plane-wave PAW code, using revPBE+D3, with spin. That is revPBE, a GGA functional, with the D3(BJ) correction for dispersion forces. DFT starts from a learned potential's guess (PET-MAD or PET-OMat) where that lies near the starting structure, and from the starting structure too where the guess goes far. A few collinear magnetic orders are tried wherever a moment survives, and the relaxation keeps the starting symmetry unless such an order lowers it. All this is at 0 K, for perfectly ordered crystals, without zero-point energy, spin–orbit coupling or a Hubbard U."}, "values": {"volume_Å3_per_atom": 15.05, "density_g_per_cm3": 7.56, "formation_energy_eV_per_atom": -1.754, "band_gap_eV": 0.88, "least_direct_gap_eV": 0.89, "magnetic_order": "none"}, "structure": {"cell": {"a": 6.064, "b": 8.406, "c": 5.905}, "sites": [["Sr", "4c", 0.0517, 0.25, 0.4866], ["Pb", "4a", 0, 0, 0], ["O", "4c", 0.4594, 0.25, 0.6037], ["O", "8d", 0.2021, 0.5542, 0.6984]], "relaxed_in": "revPBE+D3", "starting_structure": "a measured one from the Crystallography Open Database", "before_relaxation": {"space_group": "Pnma", "cell": {"a": 5.964, "b": 8.32, "c": 5.86}, "sites": [["Sr", "4c", 0.0453, 0.25, 0.4879], ["Pb", "4a", 0, 0, 0], ["O", "4c", 0.4654, 0.25, 0.6129], ["O", "8d", 0.204, 0.553, 0.7046]]}}, "measured": ["Measured at an unlisted temperature: a = 5.964 Å, b = 8.320 Å and c = 5.860 Å (Zeitschrift für Naturforschung B 30, 277, 1975; COD 2002889). The relaxed volume is 3.5% larger. In the measured cell, the relaxed fractional coordinates put every atom within 0.07 Å of its measured place."], "notes_on_the_results": {"notes": ["Relaxed SrPbO₃: space group Pnma, 20 atoms in the primitive cell, 15.05 Å³ per atom, 7.56 g/cm³", "Neighbours: Sr has 8 O at 2.48 to 2.99 Å [1 more O at 3.53 Å]. Pb has 6 O (4 at 2.20 and 2 at 2.21 Å) [PbO₆ octahedron]. O1 has 2 Pb at 2.20 Å (145° apart) and 2 Sr at 2.48 and 2.57 Å. O2 has 2 Pb at 2.20 and 2.21 Å (147° apart) and 3 Sr (1 at 2.50, 1 at 2.80 and 1 at 2.99 Å). The shortest Sr–Pb distance is 3.44 Å.", "Formation energy: −1.754 eV per atom, from fcc Sr (space group Fm-3m), fcc Pb (space group Fm-3m) and O₂ molecules.", "Magnetism: no moments survive from a start with parallel spins.", "Band gap (revPBE+D3): 0.88 eV, indirect, from the zone-boundary point k = (0.5, 0, 0.5) to Γ. The least direct gap is 0.89 eV, at Γ. Here k is in the reciprocal axes of the conventional cell."]}, "run_times": {"this_calculation": ["revPBE+D3 single point, 2 runs (20 atoms): 15 s (36 k-points, spin-polarised) and 20 s (144 k-points) on 4 vCPUs (Intel Xeon).", "revPBE+D3 relaxation (20 atoms, 72 k-points, 5 steps): 9 s on 16 vCPUs (AMD EPYC).", "revPBE+D3 single point with band energies (20 atoms, 72 k-points, bands at 107 k-points): 14 s on 16 vCPUs (AMD EPYC).", "revPBE+D3 single point with band energies, 2 runs (20 atoms, 72 k-points): 13 s (bands at 7 k-points) and 16 s (bands at 25 k-points) on 4 vCPUs (Intel Xeon).", "s-dftd3, D3 dispersion energies at several volumes (20 atoms): 1 s on 4 vCPUs (AMD EPYC).", "Together these used 10 vCPU-minutes."]}}